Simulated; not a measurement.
{"formula": "YbCdP2O7", "space_group": "P-1", "property": "magnetic ground state among collinear orders", "method": {"name": "r²SCAN", "program": "dft", "known_error": "On compounds of Ce, Yb and the actinides in our tests, it told rightly whether a magnet has a net moment or is an antiferromagnet in 29 of 41, and gave moments to 30 of 43 that have no magnetic order. Its competing phases and elements may have used any of our builds. Put on one zero, their energies agreed within 0.13 meV per atom in nine of ten, but about one magnetic run in fifty ended in another state."}, "notes": ["The moments are spins alone, and a site's is that within a sphere whose radius is about 0.4 of its atom's shortest bond.", "The values with spin–orbit coupling rest on a further run, with no atom moved and the spins started along c. All the others leave it out.", "r²SCAN binds trivalent Yb too weakly, by about 0.6 eV for each Yb atom beyond its usual error, and divalent YbCl₂ by 0.4, in our tests against measurement.", "r²SCAN can give a metal moments that are too large, or that the real one lacks, and can choose the wrong order."], "caution": "Some of these results are doubtful; see the notes after them.", "structure": {"cell": {"a": 6.691, "b": 6.689, "c": 6.578, "alpha": 66.19, "beta": 88.37, "gamma": 84.83}, "sites": [["Yb", "2i", 0.1177, 0.2466, 0.3013], ["Cd", "2i", 0.3558, 0.3876, 0.7383], ["P", "2i", 0.1426, 0.7427, 0.2201], ["P", "2i", 0.3681, 0.8683, 0.8028], ["O", "2i", 0.0192, 0.356, 0.8623], ["O", "2i", 0.0639, 0.8826, 0.3411], ["O", "2i", 0.2446, 0.7149, 0.752], ["O", "2i", 0.2586, 0.904, 0.0117], ["O", "2i", 0.298, 0.5515, 0.3528], ["O", "2i", 0.3619, 0.1004, 0.6247], ["O", "2i", 0.4214, 0.2355, 0.1133]], "relaxed_in": "r²SCAN", "starting_structure": "a guess, made by putting other elements into another crystal's structure, and relaxing or resizing it with learned potentials"}, "values": {"magnetic_order": "ferromagnetic", "kind_of_order_is_decided_in_this_method": false, "net_moment_μB_per_formula_unit": 0.13, "magnetisation_T": 0.011, "site_moments_μB": {"Yb": 0.13}, "spin_polarisation_at_fermi_level_percent": -87, "with_spin_orbit": {"net_spin_moment_μB_per_formula_unit": 0.1}, "without_it_on_the_same_k_points": {"net_spin_moment_μB_per_formula_unit": 0.13}, "list_of_orders": [{"order": "parallel spins", "energy_meV_per_magnetic_atom": 0}, {"order": "no moments", "energy_meV_per_magnetic_atom": 7.5}]}, "ground_state": {"method": "r²SCAN", "program": "dft", "energy_above_hull_meV_per_atom": 56}, "notes_on_the_results": {"notes": ["By their coarse meshes of k-points, the list's energies can be several meV off.", "The polarisation is averaged over about 0.1 eV, and is negative since it favours the minority spin.", "The magnetic order is undecided, since no order with opposed spins was tried. The values are for parallel spins.", "This is the lowest state found from two collinear starts. The list's distances and energies, per Yb, are from rougher runs with fewer k-points, on the structure relaxed from parallel spins. With the two compared states relaxed and with the full k-points, the best other state lies 7.2 meV per Yb higher.", "r²SCAN puts ytterbium's filled 4f states too high, which often closes a gap, and then makes its magnetic order and spin polarisation unreliable. In that functional the crystal's electrons nearly fill whole bands, so the real one may well be a semiconductor.", "Spin–orbit coupling takes the ground state's density of states at the Fermi level from 0.32 to 0.86 per eV per atom. So large a change may come from a sharp peak, and is then unreliable.", "Its moment on Yb probably comes from its 4f states lying too high, since divalent Yb has none."]}}